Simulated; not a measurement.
{"formula": "ScPSe3S", "space_group": "P-1", "property": "refractive index and optical absorption", "method": {"name": "r²SCAN+rVV10 by independent particles, moved to HSE06's gap, without excitons, local fields, phonons or spin–orbit coupling", "program": "dft", "known_error": "In our tests on 54 crystals with direct gaps over 1.2 eV, it missed the refractive index measured below the gap by 3% on average, while Abbe numbers were about a quarter too high, and absorption near the edge was often only half the measured."}, "notes": ["Local fields would lower the index and the absorption most for light polarised perpendicular to its layers. In our tests on four layered semiconductors, that index less the one within the layers was 0.2 to 0.6 too high, so a large birefringence may be half the real one, and a small one many times too small or of the wrong sign.", "The onsets share the error of HSE06's gap. In our tests on 150 semiconductors to which it gave 1 to 4 eV, HSE06 missed the measured gap by 0.3 eV on average, and was up to about 1 eV too narrow in ionic ones.", "The remaining notes are on the crystal's structure and ground state.", "The gap in r²SCAN+rVV10 is typically 20 to 30% too narrow, by our tests."], "caution": "Some of these results are doubtful; see the notes after them.", "values": {"refractive_index_at_long_wavelengths": 2.6, "electronic_permittivity": 6.78, "refractive_index_at_589_nm": 2.93, "refractive_index_at_589_nm_by_polarisation": {"nearly perpendicular to the ab plane": 2.68, "at 6° from b": 2.93, "nearly perpendicular to the bc plane": 3.16}, "birefringence_at_long_wavelengths": 0.316, "birefringence_at_589_nm": 0.476, "abbe_number": null, "onset_of_direct_absorption_at_1_per_μm_eV": 2.13, "onset_above_band_gap_eV": 0.13, "onset_of_direct_absorption_at_10_per_μm_eV": 2.88, "direct_absorption_at_589_nm_per_μm": 0.52, "efficiency_of_an_ideal_solar_cell_0.5_μm_thick_by_direct_absorption_percent": 18.0}, "structure": {"cell": {"a": 6.499, "b": 6.728, "c": 6.955, "alpha": 84.63, "beta": 89.45, "gamma": 78.54}, "sites": [["Sc", "2i", 0.2114, 0.1869, 0.0653], ["P", "2i", 0.3133, 0.7764, 0.8094], ["Se", "2i", 0.0642, 0.0531, 0.7401], ["Se", "2i", 0.119, 0.5439, 0.787], ["Se", "2i", 0.4127, 0.2636, 0.374], ["S", "2i", 0.4138, 0.7886, 0.0874]], "relaxed_in": "r²SCAN+rVV10", "starting_structure": "a calculated one from the Open Quantum Materials Database"}, "ground_state": {"method": "r²SCAN+rVV10", "program": "dft", "energy_above_hull_meV_per_atom": 5, "magnetic_order": "none"}, "notes_on_the_results": {"notes": ["Every transition is moved up by 0.57 eV, which makes the least direct gap 2.07 eV, as in HSE06. The band gap in HSE06 is 2.00 eV, and without phonons nothing is absorbed between the two.", "The transition across r²SCAN+rVV10's least direct gap, at Γ, is forbidden or nearly so: its Kane energy 2|p|²/m is under 0.01 eV. The first transition at that point whose mean Kane energy is 1 eV or more lies 0.89 eV higher.", "Some polarisation reaches 1 per μm at 2.10 eV, and at 2.54 eV all of them do, a spread of 0.44 eV. The first polarisation lies at 45° from a and the last at 19° from c, 78° apart.", "Up to 9 eV, the mean ε₂, smoothed, has a peak of 8.8 at 5.3 eV.", "Light of 589 nm lies above the direct gap, so the index there is the real part of a complex one, which we haven't tested and which can change fast with the wavelength. The mean index rises by 0.2430 from 656 to 486 nm, for an Abbe number of 8.0, which doesn't count, since the crystal absorbs at or near those wavelengths.", "Sunlight (AM1.5G) offers 14.5 mA/cm² above the band gap of 2.00 eV, of which a film 500 nm thick on a mirror, with no reflection at its front, absorbs 11.5 by direct transitions. With only the radiative loss of a perfect absorber with that gap, a film's efficiency would be 18.0%."]}, "run_times": {"this_property": ["HSE06 single point with band energies (12 atoms, 60 k-points, bands at 6 k-points): 29 s on 32 vCPUs (AMD EPYC).", "r²SCAN+rVV10 single point with independent-particle optics, 2 runs (12 atoms, 60 k-points): 16 s (1 k-point for the optics, 32 empty bands) and 2.8 min (65 empty bands) on 16 vCPUs (AMD EPYC).", "Together these used 64 vCPU-minutes."]}}